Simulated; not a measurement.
{"formula": "YZn2Si2", "space_group": "I4/mmm", "property": "plasma frequency and Fermi velocity", "method": {"name": "r²SCAN", "program": "The DFT code and BoltzTraP2 26.3.1", "known_error": "In our tests on 28 metals, its plasma frequencies missed the measured ones by 13% in the median and were mostly too high, most of all in the magnets Fe and FeSn, at 1.7 and 2.6 times the measured."}, "notes": ["BoltzTraP2 interpolated the bands from 525 irreducible k-points. The sums over the Fermi surface are at 300 K, without spin–orbit coupling. The plasma frequency is Drude's, unscreened. All electrons are taken to have one mean free path λ, which isn't calculated. Correlations that make electrons heavier are left out."], "structure": {"cell": {"a": 4.012, "c": 10.758}, "sites": [["Y", "2a", 0, 0, 0], ["Zn", "4d", 0, 0.5, 0.25], ["Si", "4e", 0, 0, 0.3904]], "relaxed_in": "r²SCAN", "starting_structure": "a calculated one from the Alexandria database"}, "values": {"plasma_frequency_eV": 5.85, "rms_fermi_velocity_1e5_m_per_s": 8.66, "resistivity_times_mean_free_path_1e-16_ohm_m2": 12.9, "lowest_plasma_frequency_eV": 4.89, "highest_plasma_frequency_eV": 7.41, "resistivity_times_mean_free_path_along_best_axis_1e-16_ohm_m2": 8.18, "resistivity_times_mean_free_path_along_worst_axis_1e-16_ohm_m2": 18.2}, "ground_state": {"method": "r²SCAN", "program": "dft", "energy_above_hull_meV_per_atom": 95, "magnetic_order": "none"}, "notes_on_the_results": {"notes": ["The plasma frequency is 4.89 eV in the ab plane and 7.41 along c, with a root mean square of 5.85. On their own k-mesh, these sums have 0.30 states per eV and atom at the Fermi level.", "The resistivity times λ is 18.2 × 10⁻¹⁶ Ω m² in the ab plane and 8.18 along c, with a harmonic mean of 12.9."]}, "run_times": {"this_property": ["r²SCAN single point with band energies, 4 runs (5 atoms, 512 k-points): from 10 s (bands at 89 k-points) to 14 s (bands at 320 k-points) on 4 vCPUs (Intel Xeon), summing to 48 s.", "r²SCAN single point with band energies (5 atoms, 512 k-points, bands at 525 k-points): 7 s on 16 vCPUs (Intel Xeon).", "BoltzTraP2, band interpolation and Boltzmann transport, 3 runs (5 atoms, 3 bands): from 6 s (89 irreducible k-points) to 7 s (525 irreducible k-points) on 4 vCPUs (AMD EPYC), summing to 19 s.", "Together these used 6.3 vCPU-minutes."]}}